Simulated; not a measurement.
{"formula": "PdAu3Zn4", "space_group": "Pmma", "property": "Bader charges", "method": {"name": "r²SCAN, with Bader's analysis of the density", "program": "our DFT code", "known_error": "In our tests on over 100 crystals, our DFT code's and VASP's mean charges of an element differed by 0.01 e in the median, and by about 0.3 e at most, in perchlorates, where our DFT code's match a calculation with all the electrons."}, "notes": ["Sites are numbered by element in the order of the structure's list, and are given only where an element's atoms differ by 0.05 e or more.", "A Bader charge is not an oxidation state: in a salt it's usually smaller, and in an alloy it also counts how the atoms share the space.", "Our own script averages the atoms' charges, and gives any maximum of the density on a bond between two like atoms of a non-metal or metalloid to those atoms.", "Electrons between the atoms, as in an electride, count as an atom's unless the density has a maximum there.", "The values leave out spin–orbit coupling."], "values": {"mean_charges_e": {"Pd": -0.45, "Au": -0.64, "Zn": 0.59}, "charges_of_unlike_sites_e": {"Au1": -0.65, "Au2": -0.67, "Au3": -0.6}, "mean_basin_volumes_Å3": {"Pd": 17.2, "Au": 19.7, "Zn": 11.3}}, "structure": {"cell": {"a": 8.911, "b": 6.092, "c": 4.473}, "sites": [["Pd", "2a", 0, 0, 0], ["Au", "2b", 0, 0.5, 0], ["Au", "2e", 0.25, 0, 0.4709], ["Au", "2f", 0.25, 0.5, 0.4739], ["Zn", "4h", 0, 0.2429, 0.5], ["Zn", "4k", 0.25, 0.2428, 0.9721]], "relaxed_in": "r²SCAN", "starting_structure": "a calculated one from the Alexandria database"}, "ground_state": {"method": "r²SCAN", "program": "our DFT code", "energy_above_hull_meV_per_atom": 7, "magnetic_order": "none"}, "run_times": {"this_property": ["Our DFT code, r²SCAN single point with Bader charges (16 atoms, 378 k-points): 36 s on 16 vCPUs (Intel Xeon)."]}}